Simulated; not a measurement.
{"series": "Adsorption of ammonia and the primary amines, RNH2, on bare α-Al₂O₃(0001), beyond DFT", "what_changes": "the group R", "about": "These values are gathered from the members' own records, and the series may have further members that aren't given here. A pair of members is compared in the methods that have both. The methods disagree on it if two put it in opposite orders, each by more than any stated margin, and it's otherwise too close to tell if one is within that margin. Signs are counted likewise. A percentage is null where the mean size is within the margin. Agreement between methods doesn't show that they're right.", "quantities": [{"quantity": "adsorption energy, in eV", "methods_and_checks": ["Plane-wave PAW DFT, with one adsorbate in a periodic slab's cell. A learned potential proposed the poses, r²SCAN+rVV10 relaxed the best, and the other functionals took its lowest structure, which they relaxed again on metals and left as it was elsewhere, so another form may be lower in them. Each value is for the lowest structure found in which the adsorbate stays whole, counted from the clean slab and the free adsorbate, and is negative for binding. A member that reacted in every start, or in effect in its lowest structure, is missing. Reactions weren't searched for and no barrier was calculated, so a member with no remark on a lower product may be only metastable too. Members can also differ in their cell, as each one's coverage shows, and unlike surfaces in their slab's thickness and in how fully they're ended. The methods beyond DFT are single points on r²SCAN+rVV10's structures. The RPA takes the whole slab and PBEsol's orbitals, and rSE adds renormalised single excitations. A CCSD(T)-corrected value is RPA+rSE's on the slab, or failing that r²SCAN+rVV10's, plus CCSD(T)'s difference from it on a capped cluster."], "members": [{"member": "NH3", "note": "0.7 per nm²; N bonded to the surface's Al at 1.97 Å; in RPA+rSE its class passed our check against measurements", "RPA+rSE": -1.77, "RPA": -1.71, "r²SCAN+rVV10": -1.83, "rev-vdW-DF2": -1.68, "RPBE-D3": -1.58, "HSE06-D3": -1.84, "ωB97M-V": -1.78}, {"member": "MeNH2", "note": "0.7 per nm²; N bonded to the surface's Al at 1.96 Å; in RPA+rSE its class passed our check against measurements", "RPA+rSE": -2.0, "RPA": -1.92, "r²SCAN+rVV10": -2.05, "rev-vdW-DF2": -1.89, "RPBE-D3": -1.81, "HSE06-D3": -2.08, "ωB97M-V": -2.02}, {"member": "aniline", "note": "0.7 per nm²; N bonded to the surface's Al at 2.03 Å; in RPA+rSE its class passed our check against measurements", "RPA+rSE": -2.17, "RPA": -1.97, "r²SCAN+rVV10": -2.25, "rev-vdW-DF2": -1.99, "RPBE-D3": -1.97, "HSE06-D3": -2.39, "ωB97M-V": -2.32}], "agreement": {"margin": 0.05, "all methods": {"on_each_member's_sign": {"agree": 3, "disagree": 0}, "on_each_pair's_order": {"agree": 2, "disagree": 0, "too_close_to_tell": 1}}, "RPA against RPA+rSE": {"on_each_member's_sign": {"agree": 3, "disagree": 0}, "on_each_pair's_order": {"agree": 2, "disagree": 0, "too_close_to_tell": 1}, "mean_difference": 0.113, "mean_absolute_difference_as_percent_of_the_mean_size": 5.7, "mean_absolute_difference_in_changes_between_members_as_percent_of_their_mean_size": 35.0}, "r²SCAN+rVV10 against RPA+rSE": {"on_each_member's_sign": {"agree": 3, "disagree": 0}, "on_each_pair's_order": {"agree": 3, "disagree": 0}, "mean_difference": -0.0633, "mean_absolute_difference_as_percent_of_the_mean_size": 3.2, "mean_absolute_difference_in_changes_between_members_as_percent_of_their_mean_size": 7.5}, "rev-vdW-DF2 against RPA+rSE": {"on_each_member's_sign": {"agree": 3, "disagree": 0}, "on_each_pair's_order": {"agree": 3, "disagree": 0}, "mean_difference": 0.127, "mean_absolute_difference_as_percent_of_the_mean_size": 6.4, "mean_absolute_difference_in_changes_between_members_as_percent_of_their_mean_size": 22.5}, "RPBE-D3 against RPA+rSE": {"on_each_member's_sign": {"agree": 3, "disagree": 0}, "on_each_pair's_order": {"agree": 3, "disagree": 0}, "mean_difference": 0.193, "mean_absolute_difference_as_percent_of_the_mean_size": 9.8, "mean_absolute_difference_in_changes_between_members_as_percent_of_their_mean_size": 2.5}, "HSE06-D3 against RPA+rSE": {"on_each_member's_sign": {"agree": 3, "disagree": 0}, "on_each_pair's_order": {"agree": 3, "disagree": 0}, "mean_difference": -0.123, "mean_absolute_difference_as_percent_of_the_mean_size": 6.2, "mean_absolute_difference_in_changes_between_members_as_percent_of_their_mean_size": 37.5}, "ωB97M-V against RPA+rSE": {"on_each_member's_sign": {"agree": 3, "disagree": 0}, "on_each_pair's_order": {"agree": 3, "disagree": 0}, "mean_difference": -0.06, "mean_absolute_difference_as_percent_of_the_mean_size": 3.0, "mean_absolute_difference_in_changes_between_members_as_percent_of_their_mean_size": 35.0}}}]}